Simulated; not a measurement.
{"formula": "MgF2", "space_group": "P4_2/mnm", "property": "a dopant's or impurity's charge states, levels and formation energy", "of": {"defect": "interstitial Ar"}, "series": ["Guests between the atoms in MgF2 (P4_2/mnm)", "Ar between the atoms in different crystals"], "results": {"r²SCAN": {"method": {"name": "r²SCAN supercell at one k-point, searched from several starting structures in PBEsol, corrected for its size, and set against HSE06's band edges, with the energies of the states that are stable or nearly so from a larger supercell of 192 atoms", "program": "VASP 6.6.1 for the supercells and the alignment of the band edges, and our DFT code for the host's permittivities, gap in HSE06 and competing phases, with our own scripts for the search, the relaxations and the size correction", "known_error": "As it's run here, against 10 measured levels of interstitials (all in Si or Ge), this method was 0.08 eV off on average, or 7% of the gap (18% at worst), where guessing mid-gap is 27% off. Any that it didn't find in the gap (2) count as at its edge. That passed our mark. The tests of the method as it's run here weren't blind: the calculation, and our rules for which values count, were refined after results on those cases had been seen, though nothing was fitted to them. Formation energies were checked only for 8 interstitial 3d metals in Si, and were 0.43 eV (16%) from measured ones on average, and mostly too low.", "formation_energies": "They are VASP's, all lowered by 0.03 eV, which is our DFT code's difference from it on single points at a charge of 0, each with its own elements. That is because VASP's PAW files here are lighter."}, "values": {"host_band_gap_in_HSE06_eV": 9.47, "stable_charges": [0], "further_charges_may_be_stable": true, "transition_levels": [], "formation_energy_with_fermi_level_at_valence_band_top_eV": {"0": 4.92}, "formation_energy_with_fermi_level_in_mid_gap_eV": 4.92, "growth_for_these_energies": {"favours_the_defect": "most", "chemical_potentials_from_elements_at_0_K_eV": {"Ar": 0.0}, "in_equilibrium_with": ["elemental Ar"]}}, "bader_charges": {"method": "Bader's partition of r²SCAN's density in our DFT code, on VASP's structures and spins, in units of e. They are usually much smaller than formal charges.", "by_the_cell's_charge": {"+2": {"guest": 0.39, "nearest_neighbours": [{"element": "F", "count": 3, "mean_charge": -0.53, "in_the_perfect_crystal": -0.9}]}, "+1": {"guest": -0.01, "nearest_neighbours": [{"element": "Mg", "count": 3, "mean_charge": 1.79, "in_the_perfect_crystal": 1.8}, {"element": "F", "count": 7, "mean_charge": -0.83, "in_the_perfect_crystal": -0.9}]}, "0": {"guest": -0.05, "nearest_neighbours": [{"element": "Mg", "count": 4, "mean_charge": 1.8, "in_the_perfect_crystal": 1.8}, {"element": "F", "count": 8, "mean_charge": -0.9, "in_the_perfect_crystal": -0.9}]}}}, "second_code": {"method": "Our DFT code repeated the stable states in r²SCAN as single points on VASP's structures and spins, with its own PAW files and its own energies of the elements. It then searched each for a lower electronic state, with the spin free and the atoms held. The structures, the band edges, any change in a larger supercell and any hydrogen-like estimate are taken from the first calculation, so those aren't checked.", "formation_energy_from_the_elements_in_mid_gap": {"VASP_eV": 4.96, "dft_eV": 4.92, "difference_as_percent": -0.7}, "search_by_charge": {"+2": "It found no state more than 0.05 eV lower.", "+1": "It found no state more than 0.05 eV lower.", "0": "It found no state more than 0.05 eV lower."}}}, "HSE06": {"method": {"name": "HSE06 supercell at one k-point, with the atoms relaxed from where r²SCAN left them after a search in PBEsol, and also from where the other hybrid did, and corrected for its size, with r²SCAN's changes of energy in a larger supercell of 192 atoms", "program": "Our DFT code, after the semilocal runs in VASP 6.6.1, with our own scripts for the search, the relaxations and the size correction", "known_error": "As it's run here, against 9 measured levels of interstitials (all in Si or Ge), this method was 0.13 eV off on average, or 12% of the gap (28% at worst), where guessing mid-gap is 26% off. Any that it didn't find in the gap (2) count as at its edge. That missed our pass mark, since it lacked over a fifth of the levels. It gave no value for 1 more. The tests of the method as it's run here weren't blind: the calculation, and our rules for which values count, were refined after results on those cases had been seen, though nothing was fitted to them."}, "values": {"host_band_gap_eV": 9.47, "stable_charges": null, "transition_levels": [{"charges": "+2/+1", "above_valence_band_eV": null, "below_conduction_band_eV": null}, {"charges": "+1/0", "above_valence_band_eV": null, "below_conduction_band_eV": null}]}}, "DD-RSH-CAM": {"method": {"name": "DD-RSH-CAM supercell at one k-point, with the atoms relaxed from where r²SCAN left them after a search in PBEsol, and also from where the other hybrid did, and corrected for its size, with r²SCAN's changes of energy in a larger supercell of 192 atoms", "program": "Our DFT code, after the semilocal runs in VASP 6.6.1, with our own scripts for the search, the relaxations and the size correction", "known_error": "As it's run here, against 9 measured levels of interstitials (all in Si or Ge), this method was 0.23 eV off on average, or 20% of the gap (54% at worst), and mostly too high, where guessing mid-gap is 26% off. Any that it didn't find in the gap (2) count as at its edge. That missed our pass mark, since it lacked over a fifth of the levels. It gave no value for 1 more. The tests of the method as it's run here weren't blind: the calculation, and our rules for which values count, were refined after results on those cases had been seen, though nothing was fitted to them."}, "values": {"host_band_gap_eV": 14.21, "stable_charges": null, "transition_levels": [{"charges": "+2/+1", "above_valence_band_eV": null, "below_conduction_band_eV": null}, {"charges": "+1/0", "above_valence_band_eV": null, "below_conduction_band_eV": null}]}}}, "agreement": "This defect has settled charges or levels only in r²SCAN, so no other functional confirms them. At a charge of +2 the two hybrids ended in different structures. Each tried the other's only where its notes say so, and no value of r²SCAN's comes from either. At a charge of +2 their spins differ, with a net moment of 2 μB in r²SCAN, 0 μB in HSE06 and 0 μB in DD-RSH-CAM.", "formation_energy_from_the_elements_in_mid_gap": {"about": "The guest comes from its element at 0 K, and any atom that it replaces returns to its own, so no compound limits their chemical potentials. The Fermi level is in the middle of HSE06's gap, and each method has its own lowest charge there. The elements have r²SCAN's structures and magnetic orders in each method, but for weak moments and moves worth under 0.05 eV, and any change that r²SCAN found in a larger supercell is added in each. Unless it's noted otherwise, the r²SCAN and rev-vdW-DF2 values are VASP's, shifted by our DFT code's difference from it on single points in r²SCAN. The HSE06 value comes from the same code and supercells as its levels, with no dispersion forces. The rev-vdW-DF2 value comes from single points in VASP on r²SCAN's structures and spins, at each charge within 0.5 eV of the lowest in r²SCAN. HSE06's and rev-vdW-DF2's formation energies haven't been checked against measurements.", "r²SCAN": {"program": "VASP, shifted towards our DFT code", "charge": 0, "energy_eV": 4.92}, "HSE06": {"program": "our DFT code", "charge": 0, "energy_eV": 5.22, "by_charge_with_fermi_level_at_valence_band_top_eV": {"0": 5.22}}, "rev-vdW-DF2": {"program": "VASP, shifted towards our DFT code", "charge": 0, "energy_eV": 4.78}, "agreement": {"on_the_sign": "they agree", "spread_eV": 0.44, "spread_as_percent_of_the_mean_size": 9}}, "explaining_quantities": {"about": "These are for the first supercell, and the charges that came out stable, except those whose energy is only an estimate. Each functional relaxes from the last one's structure, and stops once it's predicted to gain under 8 meV more (16 in r²SCAN, after its first step), so distances may be a few hundredths of an Å off its own minimum, or still the last one's. One k-point can split bonds that should be equal, by as much as 6% for a soft centre in a narrow gap, and so a splitting of that size doesn't show a real distortion. A guest's move off its site may be false too. Orbitals are Kohn–Sham ones at the supercell's one k-point, which misses the band edges, and count from that functional's own valence-band top with no correction for the cell's charge, so they aren't transition levels. The nearest atoms needn't all be bonded.", "host_band_edges_on_r²SCAN's_structure_with_the_mean_potentials_aligned": {"r²SCAN": {"valence_band_top_eV": 0.0, "conduction_band_bottom_eV": 8.05}, "HSE06": {"valence_band_top_eV": -1.13, "conduction_band_bottom_eV": 8.34}}, "host_static_permittivity_in_r²SCAN_principal_values": [4.6, 5.4, 5.4], "r²SCAN": {"moments_and_shares": "within VASP's atomic spheres", "by_charge": {"+2": {"is_settled": false, "nearest_atoms_Å": {"F": [2.16, 2.26, 2.26, 2.65]}, "largest_move_of_a_host_atom_Å": 1.94, "the_cell's_moment_μB": 2, "moment_on_the_guest_μB": 0.5, "highest_filled_orbital": {"eV": -0.13, "percent_on_the_guest": 1}, "lowest_empty_orbital": {"eV": 0.5, "percent_on_the_guest": 22}}, "+1": {"is_settled": false, "nearest_atoms_Å": {"Mg": [2.33, 2.45, 2.54], "F": [2.6, 2.61, 2.62, 2.66, 2.68, 2.76, 2.8]}, "largest_move_of_a_host_atom_Å": 2.11, "the_cell's_moment_μB": 1, "moment_on_the_guest_μB": 0.0, "highest_filled_orbital": {"eV": -0.16, "percent_on_the_guest": 0}, "lowest_empty_orbital": {"eV": 1.92, "percent_on_the_guest": 0}}, "0": {"no_atom_moved_in_this_functional": true, "nearest_atoms_Å": {"F": [2.38, 2.39, 2.39, 2.39, 2.76, 2.76, 2.78, 2.79], "Mg": [2.58, 2.59, 2.59, 2.59]}, "largest_move_of_a_host_atom_Å": 0.58, "the_cell's_moment_μB": 0, "highest_filled_orbital": {"eV": 0.44, "percent_on_the_guest": 17}, "lowest_empty_orbital": {"eV": 8.67, "percent_on_the_guest": 2}}}}, "HSE06": {"moments_and_shares": "Hirshfeld's and Voronoi's, in our DFT code", "by_charge": {"+2": {"is_settled": false, "nearest_atoms_Å": {"F": [1.74, 1.76, 2.52, 2.57]}, "largest_move_of_a_host_atom_Å": 2.01, "the_cell's_moment_μB": 0, "highest_filled_orbital": {"eV": 0.26, "percent_on_the_guest": 0}, "lowest_empty_orbital": {"eV": 4.03, "percent_on_the_guest": 43}}, "+1": {"is_settled": false, "nearest_atoms_Å": {"Mg": [2.37, 2.45, 2.53], "F": [2.58, 2.59, 2.63, 2.66, 2.68, 2.73, 2.79, 2.93, 2.96]}, "largest_move_of_a_host_atom_Å": 2.1, "the_cell's_moment_μB": 1, "moment_on_the_guest_μB": 0.0, "highest_filled_orbital": {"eV": -0.14, "percent_on_the_guest": 0}, "lowest_empty_orbital": {"eV": 4.12, "percent_on_the_guest": 0}}, "0": {"is_settled": false, "nearest_atoms_Å": {"F": [2.38, 2.38, 2.38, 2.38, 2.77, 2.77, 2.79, 2.79], "Mg": [2.58, 2.6, 2.6, 2.6]}, "largest_move_of_a_host_atom_Å": 0.57, "the_cell's_moment_μB": 0, "highest_filled_orbital": {"eV": 0.59, "percent_on_the_guest": 19}, "lowest_empty_orbital": {"eV": 10.11, "percent_on_the_guest": 1}}}}, "DD-RSH-CAM": {"moments_and_shares": "Hirshfeld's and Voronoi's, in our DFT code", "by_charge": {"+2": {"is_settled": false, "nearest_atoms_Å": {"F": [2.24, 2.24, 2.55, 2.66, 2.73]}, "largest_move_of_a_host_atom_Å": 1.96, "the_cell's_moment_μB": 0, "highest_filled_orbital": {"eV": 0.7, "percent_on_the_guest": 12}, "lowest_empty_orbital": {"eV": 8.85, "percent_on_the_guest": 10}}, "+1": {"is_settled": false, "nearest_atoms_Å": {"Mg": [2.35, 2.45, 2.55], "F": [2.57, 2.61, 2.62, 2.66, 2.69, 2.75, 2.8, 2.94]}, "largest_move_of_a_host_atom_Å": 2.08, "the_cell's_moment_μB": 1, "moment_on_the_guest_μB": 0.0, "highest_filled_orbital": {"eV": 0.23, "percent_on_the_guest": 1}, "lowest_empty_orbital": {"eV": 10.4, "percent_on_the_guest": 1}}, "0": {"is_settled": false, "nearest_atoms_Å": {"F": [2.37, 2.37, 2.38, 2.38, 2.79, 2.79, 2.81, 2.81], "Mg": [2.6, 2.61, 2.61, 2.61]}, "largest_move_of_a_host_atom_Å": 0.57, "the_cell's_moment_μB": 0, "highest_filled_orbital": {"eV": 0.93, "percent_on_the_guest": 26}, "lowest_empty_orbital": {"eV": 14.88, "percent_on_the_guest": 1}}}}}, "structure": {"host": {"relaxed_in": "r²SCAN", "relaxed_by": "our DFT code", "cell": {"a": 4.619, "c": 3.045}, "sites": [["Mg", "2a", 0, 0, 0], ["F", "4f", 0.303, 0.303, 0]], "starting_structure": "a measured one from the Crystallography Open Database"}, "defect_in_r²SCAN": {"supercell_vectors_Å": [[9.239, 0.0, -3.045], [0.0, 4.619, -9.134], [4.619, 9.239, 0.0]], "the_16_nearest_atoms_from_the_guest_by_charge_Å": {"+2, not settled": [["F", 2.15, 0.14, 0.0], ["F", -1.11, -0.14, 1.96], ["F", -1.13, -0.14, -1.95], ["F", -1.38, 2.26, 0.01], ["F", 1.01, -2.12, -1.52], ["F", 1.0, -2.13, 1.55], ["F", -1.55, -2.37, 0.02], ["Mg", 0.2, -2.97, 0.01], ["F", -3.03, 0.37, 0.0], ["F", 0.98, 2.52, 1.49], ["F", 0.98, 2.53, -1.48], ["Mg", -2.32, 1.38, 1.54], ["Mg", -2.33, 1.4, -1.54], ["Mg", 0.19, -1.13, -3.08], ["Mg", 2.56, 1.35, -1.58], ["Mg", 2.56, 1.33, 1.61]], "+1, not settled": [["Mg", 1.23, -1.98, -0.09], ["Mg", -1.6, 0.88, 1.62], ["Mg", -1.53, 0.92, -1.81], ["F", -2.04, -1.18, -1.09], ["F", -0.07, 2.17, 1.45], ["F", 2.01, -0.89, 1.41], ["F", 1.96, -0.86, -1.59], ["F", 0.0, 2.13, -1.63], ["F", -2.29, 1.54, -0.11], ["F", 2.34, 1.53, -0.09], ["F", 0.08, -2.57, 1.38], ["F", -0.47, -0.2, 2.91], ["F", 0.09, -2.59, -1.56], ["F", -0.48, -0.19, -3.09], ["Mg", 1.0, 3.01, -0.1], ["F", -2.76, -0.7, 1.47]], "0": [["F", 1.27, -1.82, -0.85], ["F", -1.28, 1.81, -0.87], ["F", 1.79, 1.3, 0.9], ["F", -1.82, -1.27, 0.9], ["Mg", -0.04, -2.45, 0.81], ["Mg", 0.03, 2.46, 0.8], ["Mg", 2.48, -0.03, -0.76], ["Mg", -2.48, 0.03, -0.77], ["F", 1.39, 0.91, -2.21], ["F", -1.39, -0.89, -2.21], ["F", 0.86, -1.36, 2.26], ["F", -0.89, 1.38, 2.25], ["Mg", 0.03, -2.37, -2.29], ["Mg", -0.04, 2.36, -2.29], ["Mg", 2.34, 0.06, 2.34], ["Mg", -2.38, -0.02, 2.32]]}}}, "notes": {"on all the methods": ["Charges from +4 to −2 were calculated, in a supercell of 78 atoms whose images lie 9.7 Å apart. There, at one mean-value k-point, away from Γ, VASP relaxed 104 defect structures with PBEsol, and then, with r²SCAN, the best at each charge that the defect held. A relaxation stops, often at its first step in the second functional, once it is predicted to gain under 4 meV more in the first or 8 meV in the second (16 after its first step), and that gain is counted. One that runs out of steps may have up to 50 meV left. The size correction (after Kumagai and Oba) uses a static permittivity of 4.6 to 5.4 by axis. Of the structures in PBEsol, 72 began from random places, at charges of +2, +1 and 0, and 22 of these came to no usable end. An earlier best structure at each such charge was also relaxed further in PBEsol, towards a tolerance of 0.2 meV. Where PBEsol left other forms near the best there, the lowest few were relaxed in r²SCAN too. Last, five in PBEsol began from the best structure of a nearby charge. That stage, with its finds carried to nearby charges, lowered the first supercell's own state by 0.36 eV at +1. Since the first supercell's size can decide between close structures, one more of them, at a charge of 0, was relaxed in r²SCAN in a larger one too. No clearly lower state came of that.", "Only its likeliest places and some random ones were calculated, so a lower one may have been missed.", "A guest that takes a host atom's site, and leaves that atom between the others, can count as this defect too, but the search often misses such forms. The values aren't compared with those of the two as separate defects, which may cost less.", "At a charge of +1 it has in effect taken one F's site in the first supercell, so the atom without a site is the host's.", "Only the nearest neighbours are listed, so longer bonds may be left out.", "Every value leaves out spin–orbit coupling, which in r²SCAN hardly changes the host's gap.", "The host was relaxed with its symmetry kept. On a coarser k-mesh that both codes took, VASP's gap with the supercell's PAW files differs from our DFT code's in HSE06 by −0.035 eV (−0.4%), and in DD-RSH-CAM by −0.087 eV (−0.6%). The conduction-band bottom is set by our DFT code's gap, so depths below it from VASP's cells would change by as much against VASP's own.", "DD-RSH-CAM's share of exact exchange comes from the electronic permittivity in r²SCAN, and wasn't made self-consistent. Fitted to the screening in the random-phase approximation on r²SCAN's bands, its inverse range is 1.53 Å⁻¹.", "The search can still miss a lower structure. In 91 settled defects of a random sample, twelve further random starting structures at each charge that they held lowered the least energy at some Fermi level by over 0.1 eV in 11, in r²SCAN's first supercell. The median of those falls was 0.4 eV (17% of the gap), and the largest 1.9 eV. Counting unstable charges too, 27 of 424 states fell by over 0.1 eV. This record's search had one more round than was tested there, and how often that still misses a structure wasn't measured.", "At a charge of +1, the search's last stage replaced its earlier state, for a gain of under 0.5 eV. That earlier state could still be the lower in a larger supercell or a hybrid.", "To scale any error here, 0.1 eV is 1.1% of this crystal's gap in HSE06. The tests and other runs of ours that the methods' notes cite mostly used earlier builds of the programs."], "on r²SCAN": ["Aligned by the mean electrostatic potential, HSE06's valence-band top lies 1.13 eV below r²SCAN's, and its conduction-band bottom 0.29 eV above r²SCAN's, whose gap is 8.05 eV with the supercell's settings. Unless it is said below, a deep level stays put while those edges move, so its depth changes by that edge's shift.", "With r²SCAN, VASP also relaxed the states that are stable or nearly so in a larger supercell, of 192 atoms whose images lie 13.1 Å apart, and corrected them likewise. That changed their energies by +0.04 eV at +2, −0.06 eV at +1 and −0.02 eV at 0. The results include those changes, while the structures and the relaxation that follows a capture are the first cell's. Any other charge takes the change of the nearest one that was repeated. Counting from the valence-band top, the first cell alone gave (+2/+1) at 0.25 eV; (+1/0) at 1.84 eV. Not all of that is settled. A still larger cell might move (+2/+1) by up to as much again, either way.", "At a charge of 0, it has 8 F at 2.38 to 2.79 Å and 4 Mg at 2.59 Å. At a charge of +1, with one unpaired electron and 91% of the atoms' spin on two F, it has 3 Mg at 2.33 to 2.54 Å and 7 F at 2.60 to 2.80 Å, and one F atom has moved 2.1 Å away from it. At a charge of +2, with two unpaired electrons and 83% of the atoms' spin on one Ar and three F, it has 3 F at 2.16 to 2.26 Å, and one Mg atom has moved 1.9 Å away from it.", "The following capture's numbers are only for information, and aren't settled, since the energy of one of its two charges isn't. At a charge of +1 the defect can capture an electron from the conduction-band bottom, which frees 7.58 eV. The atoms then rearrange, by 12.5 amu^½ Å in mass-weighted distance, and give 3.02 eV to phonons, so the emission peaks at 4.57 eV. Of that relaxation, 0.53 eV is the correction for the cell's size, mostly for the ions' polarisation beyond it. The motion and its forces are only those within the cell. An atom moves by 1.5 Å or more, even to the nearest copy of the final structure. Any error in HSE06's gap passes into these energies. So this capture's relaxation probably includes a step from one well to another, which one pair of parabolas doesn't describe, and no phonon energy, Huang–Rhys factor, barrier or width is given. The guest has a host atom's site at a charge of +1 but not at 0, so the zero-phonon line and any relaxation energy include that rearrangement, which a capture may not bring about.", "The spin isn't settled, since in the first supercell, with no unpaired electrons the charge of +2 lies only about 0.06 eV higher than with two.", "At a charge of +1, but for the move of the valence-band top to HSE06's, holes are bound hardly more deeply than in the perfect crystal, if at all, and may lie on the host. So that charge isn't counted. Whether a charge more positive than 0 is stable isn't known, since that turns on an energy that this method can't give.", "These numbers aren't settled, and are only for information. With the Fermi level at the valence-band top, the formation energy came out at 2.89 eV at a charge of +2 and 3.04 eV at +1. Counted from the valence-band top, the runs put the level (+2/+1) at 0.15 eV and the level (+1/0) at 1.88 eV.", "HSE06 often makes so wide a gap too narrow, by a few tenths of an eV or, in the widest, by over 2 eV, so levels may lie further from one edge or both than is given, and one just inside the true gap may be missed. The edges' error also passes into the formation energies of charged states, and of those with a shallow or localised carrier.", "The chemical potentials rest on energies at 0 K in r²SCAN, by our DFT code, of the elements, the host and any competing phases, each relaxed within its symmetry and searched for lower magnetic states in small cells. Those phases were picked from lists of known and predicted crystals by earlier calculations and learned potentials' estimates, so one may have been missed. Unmeasured cells that seem to be only the host with a little of the guest weren't counted.", "Between the charges +1 and 0 this Ar's Bader charge changes by only 0.04 e, so the carriers that make that difference probably lie mostly on the host's atoms."], "on HSE06": ["Where this defect is positive, the Ar atom itself probably stays neutral, and the carriers lie mostly on the host's atoms, so those levels aren't Ar's own. It wasn't tested whether the same distortion would hold them without the Ar, and no barrier to it was calculated.", "Our DFT code then relaxed the perfect cell and five of the defect's structures in HSE06, on the same lattice. The perfect cell's atoms hardly moved. The valence-band top and the gap of 9.47 eV are HSE06's by our DFT code for the crystal's own cell, whose atoms were relaxed likewise, but on a k-mesh and with its symmetry kept. That hardly changed the gap.", "The study in r²SCAN has these doubts. At a charge of +1, but for the move of the valence-band top to HSE06's, holes are bound hardly more deeply than in the perfect crystal, if at all, and may lie on the host. So that charge isn't counted. Whether a charge more positive than 0 is stable isn't known, since that turns on an energy that this method can't give. The hybrid started only from its structures and what those became in the other hybrid, so a level beside a charge of +1 isn't settled here either.", "At each structure's end our DFT code searched for a lower electronic state, with the net spin free. The atoms were held in that search, so it can miss a state that is lower only once they have moved. For the states that count it found none more than 0.03 eV lower.", "At a charge of +2 the defect was also relaxed from the structure and spin that it has in DD-RSH-CAM, which gave no clearly lower state that it holds tightly.", "With r²SCAN, VASP also relaxed the states that are stable or nearly so in a larger supercell, of 192 atoms whose images lie 13.1 Å apart, and corrected them likewise. That changed their energies by +0.04 eV at +2, −0.06 eV at +1 and −0.02 eV at 0. HSE06 wasn't run in that cell, and its energies at those charges are given the same changes. A still larger cell might move a level by up to as much again, either way. Any other charge takes the change of the nearest one that was repeated.", "As the Fermi level rises through the gap, the defect's charge seems to go from +2 to +1, then 0. (+2/+1) isn't settled, and came out 0.07 eV above the valence-band top and 9.40 eV below the conduction-band bottom. (+1/0) isn't settled, and came out 1.77 eV above the valence-band top and 7.70 eV below the conduction-band bottom. No negative state was found to be stable in the gap.", "Counting from the valence-band top, the study from r²SCAN's energies, in the same gap, has (+2/+1) at 0.15 eV; (+1/0) at 1.88 eV. Not all of that study's levels are settled.", "At a charge of 0, it has 8 F at 2.38 to 2.79 Å and 4 Mg at 2.59 Å. At a charge of +1, with one unpaired electron and 95% of the atoms' spin on two F, it has 3 Mg at 2.37 to 2.53 Å and 7 F at 2.58 to 2.79 Å, and one F atom has moved 2.1 Å away from it. At a charge of +2, it has 2 F at 1.75 Å, and one Mg atom has moved 2.0 Å away from it.", "The defect's own relaxation in HSE06 gained 0.18 eV at +2, 0.02 eV at +1 and 0.01 eV at 0.", "The following capture's numbers are only for information, and aren't settled, since its level isn't. At a charge of +1 the defect can capture an electron from the conduction-band bottom, which frees 7.70 eV. The atoms then rearrange, by 12.5 amu^½ Å in mass-weighted distance, and give 3.37 eV to phonons, so the emission peaks at 4.33 eV. Of that relaxation, 0.54 eV is the correction for the cell's size, mostly for the ions' polarisation beyond it. The motion and its forces are only those within the cell. An atom moves by 1.5 Å or more, even to the nearest copy of the final structure. Any error in HSE06's gap passes into these energies. So this capture's relaxation probably includes a step from one well to another, which one pair of parabolas doesn't describe, and no phonon energy, Huang–Rhys factor, barrier or width is given. The guest has a host atom's site at a charge of +1 but not at 0, so the zero-phonon line and any relaxation energy include that rearrangement, which a capture may not bring about.", "That near the valence-band top, and at so high a charge, (+2/+1) may not lie in the gap at all, given the error of the correction for the cell's size.", "HSE06 often makes so wide a gap too narrow, by a few tenths of an eV or, in the widest, by over 2 eV, so levels may lie further from one edge or both than is given, and one just inside the true gap may be missed.", "The search can miss holes that are trapped on separate anions, and the hybrid was given a further start for them only where its notes say so, on one choice of atoms. So a state with several holes may lie lower than any here, by some tenths of an eV or more, which would move or add levels on the valence band's side.", "At a charge of +2 it has pushed one Mg so far that it may have taken that atom's site, and left that atom as the interstitial. The two may then cost less apart."], "on DD-RSH-CAM": ["Where this defect is positive, the Ar atom itself probably stays neutral, and the carriers lie mostly on the host's atoms, so those levels aren't Ar's own. It wasn't tested whether the same distortion would hold them without the Ar, and no barrier to it was calculated.", "Our DFT code then relaxed the perfect cell and five of the defect's structures in DD-RSH-CAM, on the same lattice. The perfect cell's atoms moved by up to 0.01 Å, which gained 0.03 eV, and the defect's structures were given the same moves beforehand. The valence-band top and the gap of 14.21 eV are DD-RSH-CAM's by our DFT code for the crystal's own cell, whose atoms were relaxed likewise, but on a k-mesh and with its symmetry kept. That widened the gap by 0.01 eV. DD-RSH-CAM's share of exact exchange falls from 100% at short range to 51% at long range, which is the inverse of the crystal's electronic permittivity, and is half way between at 0.3 Å.", "The study in r²SCAN has these doubts. At a charge of +1, but for the move of the valence-band top to HSE06's, holes are bound hardly more deeply than in the perfect crystal, if at all, and may lie on the host. So that charge isn't counted. Whether a charge more positive than 0 is stable isn't known, since that turns on an energy that this method can't give. The hybrid started only from its structures and what those became in the other hybrid, so a level beside a charge of +1 isn't settled here either.", "At each structure's end our DFT code searched for a lower electronic state, with the net spin free. The atoms were held in that search, so it can miss a state that is lower only once they have moved. At a charge of +2 the state that counts is that search's, with opposed moments and no net spin, and lies 0.11 eV below the state with two unpaired electrons from which the search began, which is part of its gain on relaxing.", "At a charge of +2 the defect was also relaxed from the structure and spin that it has in HSE06, which gave no clearly lower state that it holds tightly.", "With r²SCAN, VASP also relaxed the states that are stable or nearly so in a larger supercell, of 192 atoms whose images lie 13.1 Å apart, and corrected them likewise. That changed their energies by +0.04 eV at +2, −0.06 eV at +1 and −0.02 eV at 0. DD-RSH-CAM wasn't run in that cell, and its energies at those charges are given the same changes. A still larger cell might move a level by up to as much again, either way. Any other charge takes the change of the nearest one that was repeated.", "As the Fermi level rises through the gap, the defect's charge seems to go from +2 to +1, then 0. (+2/+1) isn't settled, and came out 3.23 eV above the valence-band top and 10.99 eV below the conduction-band bottom. (+1/0) isn't settled, and came out 5.06 eV above the valence-band top and 9.15 eV below the conduction-band bottom. No negative state was found to be stable in the gap.", "Counting from the valence-band top, the study from r²SCAN's energies, in HSE06's gap of 9.5 eV, has (+2/+1) at 0.15 eV; (+1/0) at 1.88 eV. That puts (+2/+1) 9.32 eV and (+1/0) 7.58 eV below HSE06's conduction-band bottom. Not all of that study's levels are settled.", "At a charge of 0, it has 8 F at 2.37 to 2.81 Å and 4 Mg at 2.61 Å. At a charge of +1, with one unpaired electron and 97% of the atoms' spin on two F, it has 3 Mg at 2.35 to 2.55 Å and 7 F at 2.57 to 2.80 Å, and one F atom has moved 2.1 Å away from it. At a charge of +2, it has 4 F at 2.24 to 2.66 Å, and one Mg atom has moved 2.0 Å away from it.", "The defect's own relaxation in DD-RSH-CAM gained 1.14 eV at +2, 0.10 eV at +1 and 0.05 eV at 0.", "The following capture's numbers are only for information, and aren't settled, since its level isn't. At a charge of +1 the defect can capture an electron from the conduction-band bottom, which frees 9.15 eV. The atoms then move, by 12.6 amu^½ Å in mass-weighted distance, and give 3.60 eV to phonons, so the emission peaks at 5.56 eV. Of that relaxation, 0.57 eV is the correction for the cell's size, mostly for the ions' polarisation beyond it. The motion and its forces are only those within the cell. Any error in DD-RSH-CAM's gap passes into these energies. So this capture's relaxation probably includes a step from one well to another, which one pair of parabolas doesn't describe, and no phonon energy, Huang–Rhys factor, barrier or width is given. The guest has a host atom's site at a charge of +1 but not at 0, so the zero-phonon line and any relaxation energy include that rearrangement, which a capture may not bring about.", "In our tests on seven alkali halides, DD-RSH-CAM's gap was within 0.45 eV of the measured one in five, and 0.8 and 1.3 eV too wide in the two fluorides. So this gap may be too wide, and levels may lie nearer one edge or both than is given.", "The search can miss holes that are trapped on separate anions, and the hybrid was given a further start for them only where its notes say so, on one choice of atoms. So a state with several holes may lie lower than any here, by some tenths of an eV or more, which would move or add levels on the valence band's side.", "At a charge of +2 it has pushed one Mg so far that it may have taken that atom's site, and left that atom as the interstitial. The two may then cost less apart."]}, "run_times": ["HSE06 single point, with a search for lower states, in our DFT code, 2 runs (78 to 79 atoms): 193 to 225 s each on 8 vCPUs (AMD EPYC, Intel Xeon).", "HSE06 relaxation, with a search for lower states, in our DFT code, 7 runs (78 to 79 atoms): 119 to 1,228 s each on 8 vCPUs (AMD EPYC, Intel Xeon).", "HSE06 band edges of the host in our DFT code (6 atoms): 5 s on 16 vCPUs (AMD EPYC).", "HSE06 relaxation of the host's own cell in our DFT code (6 atoms): 10 s on 8 vCPUs (AMD EPYC).", "HSE06 band edges of the host in our DFT code (6 atoms): 11 s on 8 vCPUs (AMD EPYC).", "DD-RSH-CAM single point, with a search for lower states, in our DFT code, 2 runs (78 to 79 atoms): 291 to 546 s each on 8 vCPUs (AMD EPYC, Intel Xeon).", "DD-RSH-CAM relaxation, with a search for lower states, in our DFT code, 8 runs (78 to 79 atoms): 270 to 3,942 s each on 8 vCPUs (AMD EPYC, Intel Xeon).", "DD-RSH-CAM band edges of the host in our DFT code (6 atoms): 10 s on 16 vCPUs (AMD EPYC).", "DD-RSH-CAM relaxation of the host's own cell in our DFT code (6 atoms): 80 s on 8 vCPUs (Intel Xeon).", "DD-RSH-CAM band edges of the host in our DFT code (6 atoms): 14 s on 8 vCPUs (AMD EPYC).", "HSE06 single point of a reference in our DFT code (1 atoms): 6 s on 8 vCPUs (AMD EPYC).", "r²SCAN single point, with a search for lower states, in our DFT code, 4 runs (78 to 79 atoms): 30 to 203 s each on 8 vCPUs (AMD EPYC, Intel Xeon).", "r²SCAN single point of a reference in our DFT code (1 atoms): 11 s on 8 vCPUs (Intel Xeon).", "G₀W₀ of the host in our DFT code (6 atoms): 6 s on 16 vCPUs (AMD EPYC).", "G₀W₀ of a doped supercell in our DFT code (79 atoms): 72 s on 16 vCPUs (Intel Xeon)."]}